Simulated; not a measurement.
{"formula": "ZnV2O6", "space_group": "C2/m", "property": "vacancy", "of": {"defect": "O vacancy", "site": ["O", "4i", 0.3458, 0, 0.8888], "charge": 0}, "method": {"name": "r²SCAN supercell, relaxed in a fixed cell", "program": "dft", "known_error": "In 25 pure metals the vacancy's energy was 0.3 eV from the measured one on average and up to 1.1 eV off, and O's in twelve oxides 0.8 eV and up to 1.9; no alloy or metallic compound was checked, and of magnetic compounds only two oxides, whose O vacancies were 0.3 and 0.9 eV too high."}, "notes": ["It is in a supercell of 81 atoms that repeats every 10.0 Å.", "In the compound the chemical potential of O is at most its element's, and wherever it is lower, the vacancy costs less by as much.", "Only the neutral defect was calculated, though in a crystal with a gap a charged one may cost less.", "An element's sites are numbered in the order in which the structure lists them.", "The remaining notes are on the crystal's structure and ground state.", "A measured crystal that otherwise matches it is reported with a distortion to a lower symmetry, which the calculated one lacks.", "In our tests on thirteen oxides of pentavalent V, the gap in r²SCAN was from 13% narrower than the measured one to 30% wider, and more often wider."], "values": {"formation_energy_with_its_atom_put_in_its_element_eV": 3.09, "the_same_with_no_atom_moved_eV": 5.01, "element_as": "O₂ molecules", "change_of_net_moment_muB": 0.0}, "structure": {"cell": {"a": 9.265, "b": 3.478, "c": 6.632, "beta": 110.34}, "sites": [["Zn", "2a", 0, 0, 0], ["V", "4i", 0.1959, 0, 0.6607], ["O", "4i", 0.0379, 0, 0.7276], ["O", "4i", 0.3059, 0, 0.4325], ["O", "4i", 0.3458, 0, 0.8888]], "relaxed_in": "r²SCAN", "starting_structure": "a calculated one from the Materials Project"}, "ground_state": {"method": "r²SCAN", "program": "dft", "energy_above_hull_meV_per_atom": 4, "magnetic_order": "none"}, "notes_on_the_results": {"notes": ["Of the sites that DFT relaxed, the cheapest is O3.", "Relaxing moves the nearest atom, V, by 0.78 Å outwards. The distances that shorten by 0.4 Å or more, to under 3.6 Å, are 1 O–V from 2.73 to 1.76 Å, 1 V–V from 3.51 to 3.03 Å, 1 V–Zn from 4.12 to 3.41 Å, 1 Zn–Zn from 3.48 to 3.07 Å, 1 O–V from 3.82 to 3.28 Å, 1 O–V from 3.82 to 3.41 Å and 2 more, which may include new bonds.", "Some of its spins oppose each other, with up to 0.6 μB on one atom. The largest moments of single atoms, up to 0.6 μB, are on 1 V at 3.9 Å and 1 V at 5.1 Å from the empty site. No start put an electron on a chosen atom, so other placements may be lower. The crystal's gap in r²SCAN is 2.62 eV, and the vacancy leaves 1.0 electrons in it, about 1.8 eV above the valence band, and 1.0 electrons in it, about 2.2 eV above the valence band.", "A learned potential (PET-OMat) gave DFT its first guesses, and found no other low minimum by pushing the atoms around this vacancy. From the undistorted crystal, DFT reached the same energy. Also relaxed: O1, 1.07 eV higher (its largest move is O's 0.54 Å and its highest filled level lies about 2.3 eV above the valence band); O2 from a pushed guess, 1.16 eV higher (its largest move is O's 0.15 Å and its highest filled level lies about 1.8 eV above the valence band)."]}, "run_times": {"this_property": ["The learned potential PET-OMat, relaxations of a supercell with a vacancy (80 atoms, 3 defect positions): 3.9 min on 16 vCPUs (AMD EPYC).", "r²SCAN relaxation in a fixed cell, 14 runs (8 k-points): from 2.8 min (81 atoms, 4 steps) to 60 min (80 atoms, spin-polarised, 34 steps) on 16 vCPUs, summing to 3.7 h.", "r²SCAN single point, 20 runs (80 atoms, spin-polarised): from 89 s (8 k-points) to 5.8 min (3×3×3 k-mesh) on 16 vCPUs, summing to 46 min.", "r²SCAN single point, 2 runs (9 atoms): 4 s (72 k-points) and 11 s (243 k-points) on 4 vCPUs (AMD EPYC).", "Together these used 72 vCPU-hours.", "Its runs, timed or not, include those on the perfect crystal, but not any shared ones behind its element's energy."]}}